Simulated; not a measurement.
{"formula": "CsTiF5", "space_group": "Immm", "property": "refractive index and optical absorption", "method": {"name": "r²SCAN by independent particles, moved to HSE06's gap, without excitons, local fields, phonons or spin–orbit coupling", "program": "dft", "known_error": "In our tests on 54 crystals with direct gaps over 1.2 eV, it missed the refractive index measured below the gap by 3% on average, while Abbe numbers were about a quarter too high, and absorption near the edge was often only half the measured."}, "notes": ["The onsets share the error of HSE06's gap. We have no test on such crystals, and in our tests on other compounds of early transition metals HSE06 was usually wider than the measured gap, mostly an edge of absorption, by 0.4 to 1.0 eV.", "The remaining notes are on the crystal's structure and ground state.", "The gap of a halide in r²SCAN is typically 25 to 35% too narrow, by our tests."], "caution": "The crystal's structure or ground state is in some doubt; see the notes after the results.", "structure": {"cell": {"a": 3.948, "b": 8.164, "c": 9.528}, "sites": [["Cs", "2a", 0, 0, 0], ["Ti", "2c", 0.5, 0.5, 0], ["F", "2d", 0.5, 0, 0.5], ["F", "4h", 0, 0.2264, 0.5], ["F", "4i", 0, 0, 0.3082]], "relaxed_in": "r²SCAN", "starting_structure": "a calculated one from the Alexandria database"}, "values": {"refractive_index_at_long_wavelengths": 1.45, "electronic_permittivity": 2.1, "refractive_index_at_589_nm": 1.46, "refractive_index_at_589_nm_by_polarisation": {"along a": 1.42, "along b": 1.48, "along c": 1.49}, "birefringence_at_long_wavelengths": 0.073, "birefringence_at_589_nm": 0.078, "abbe_number": 50, "onset_of_direct_absorption_at_1_per_μm_eV": 6.93, "onset_above_band_gap_eV": 0.48, "onset_of_direct_absorption_at_10_per_μm_eV": 7.09, "direct_absorption_at_589_nm_per_μm": 0, "efficiency_of_an_ideal_solar_cell_0.5_μm_thick_by_direct_absorption_percent": 0.0}, "ground_state": {"method": "r²SCAN", "program": "dft", "energy_above_hull_meV_per_atom": 72, "magnetic_order": "none"}, "notes_on_the_results": {"notes": ["Every transition is moved up by 1.64 eV, which makes the least direct gap 6.45 eV, as in HSE06. That is also its band gap.", "The transition across r²SCAN's least direct gap, at Γ, is forbidden or nearly so: its Kane energy 2|p|²/m is under 0.01 eV. The first transition at that point whose mean Kane energy is 1 eV or more lies 2.07 eV higher.", "Direct absorption that is under 1 per μm, but can still matter in a thick piece, begins at the least direct gap of 6.45 eV.", "Some polarisation reaches 1 per μm at 6.92 eV, and at 7.05 eV all of them do, a spread of 0.14 eV. By axis, it is first reached at 7.03 eV along a, 6.92 eV along b and 7.05 eV along c.", "Up to 13 eV, the mean ε₂, smoothed by 0.1 eV, has peaks of 3.7 at 7.7 eV, 1.2 at 8.4 eV, 3.3 at 10.6 eV and 2.3 at 11.3 eV.", "The remaining notes are on the crystal's structure and ground state.", "The crystal's relaxation began in space group Imm2 with 7 atoms in the primitive cell, and ended within 0.03 Å of the higher symmetry of space group Immm.", "The crystal lies 72 meV per atom above another structure of this formula, one built by analogy with a form of RbCrF₅, in space group Pmc2_1."]}, "run_times": {"this_property": ["HSE06 single point with band energies (7 atoms, 45 k-points, bands at 6 k-points): 14 s on 16 vCPUs (Intel Xeon Platinum 8488C).", "r²SCAN single point with independent-particle optics (7 atoms, 135 k-points, 63 bands, k·p interpolation between the k-points): 34 s on 4 vCPUs (Intel Xeon).", "r²SCAN single point with independent-particle optics (7 atoms, 135 k-points, 1 k-point for the optics, 23 empty bands): 11 s on 4 vCPUs (Intel Xeon).", "Together these used 6.7 vCPU-minutes."]}}